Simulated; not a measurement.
{"formula": "CaAl2O4", "space_group": "P2_1/m", "property": "orbital make-up of the electronic states", "method": {"name": "r²SCAN, with Löwdin's projections of the states", "program": "our DFT code", "known_error": "In our tests on 61 crystals, our DFT code and VASP agreed within 0.05 eV on a centre and 1 point on a share nine times in ten, but another choice of orbitals often changes a share by 10 to 60% of itself, and typically moves a centre by 0.1 eV, or by 0.3 for an early metal's d and 0.7 for a metal's p."}, "notes": ["Our DFT code projects the states on free atoms' orbitals, made orthogonal by Löwdin's method, and our own script averages over energy, so counts and shares are approximate.", "A shell's centre is the mean energy of the middle 80% of its filled states, over all its element's atoms, and its marks are the means around their 10% and 90% points. Its count includes its share of the bonds, so a formally empty shell has one too.", "What a shell has below the lowest energy that is counted, as in the 2s bands of N, O and F, is left out, so its count can be short.", "Energies are from the valence-band top, and states are counted down to −12 eV. A shell may have gaps between its marks, so its centre is a mean and needn't be a level. Weight in a distant band can pull a mark far out, and the centre too.", "The shares of the highest filled and the lowest empty state are means over any states that are degenerate with them. Those within 0.3 eV can differ, since a flatter band nearby can outweigh that state.", "The rest of the states lies in shells that aren't named, such as most elements' outer s, or in no orbital, as between the atoms. Most metals' empty p shells aren't projected on, so their neighbours' counts and shares take in part of that weight.", "The empty d shell of Ca is projected on for the shares, and not for the counts.", "The d shell of Ca is wide enough to take in part of the neighbours' states, so its weight in the filled states can be too high.", "The remaining notes are on the crystal's structure and ground state.", "The gap in r²SCAN is typically 20 to 30% too narrow, by our tests."], "structure": {"cell": {"a": 5.559, "b": 3.761, "c": 7.052, "beta": 101.4}, "sites": [["Ca", "2e", 0.2313, 0.25, 0.4282], ["Al", "2e", 0.3464, 0.25, 0.8712], ["Al", "2e", 0.8442, 0.25, 0.8877], ["O", "2e", 0.0424, 0.25, 0.6969], ["O", "2e", 0.1433, 0.25, 0.0746], ["O", "2e", 0.5568, 0.25, 0.6934], ["O", "2e", 0.6421, 0.25, 0.0715]], "relaxed_in": "r²SCAN", "starting_structure": "a calculated one from the Materials Project"}, "values": {"filled_shells": {"Al 3p": {"electrons_per_atom": 0.7, "centre_eV": -3.57, "lower_mark_eV": -5.5, "upper_mark_eV": -1.7}, "O 2p": {"electrons_per_atom": 5.2, "centre_eV": -2.24, "lower_mark_eV": -5.2, "upper_mark_eV": -0.6}}, "shares_within_0.3_eV_of_the_valence_band_top_percent": {"O 2p": 97, "Ca 3d": 1, "Al 3p": 1, "the rest": 1}, "shares_within_0.3_eV_of_the_conduction_band_bottom_percent": {"Ca 3d": 86, "O 2p": 6, "Al 3p": 2, "the rest": 6}, "shares_of_the_highest_filled_state_percent": {"O 2p": 98, "Al 3p": 1, "the rest": 1}, "shares_of_the_lowest_empty_state_percent": {"Ca 3d": 88, "O 2p": 5, "Al 3p": 2, "the rest": 5}}, "ground_state": {"method": "r²SCAN", "program": "our DFT code", "energy_above_hull_meV_per_atom": 0, "magnetic_order": "none"}, "run_times": {"this_property": ["Our DFT code, r²SCAN single point with density of states, 2 runs (14 atoms, 140 k-points, 1,200-point k-mesh for the density of states): 10 to 12 s each on 16 vCPUs (AMD EPYC).", "Of these, the runs added for the analysis of the shells used 2.7 vCPU-minutes.", "Of these, the runs added for the analysis of the band edges used 3.2 vCPU-minutes."]}}